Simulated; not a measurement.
{"formula": "Bi6MnTe10", "space_group": "R-3m", "property": "lattice thermal conductivity", "of": {"temperature_K": 300}, "method": {"name": "the phonons' Boltzmann equation with three-phonon, four-phonon and isotope scattering but none by spins, and wave-like tunnelling between branches, on forces from r²SCAN+rVV10", "program": "The DFT code, phono3py 4.13 and FourPhonon 1.3, with our own scripts for the force constants", "known_error": "In our test of r²SCAN+rVV10 near 300 K on 14 crystals of layers or chains, and none of molecules, it was typically a factor of 1.4 from the measured value, and mostly too high. None of those was a metal or a magnet, or held hydrogen."}, "notes": ["The crystal is taken as perfectly ordered, and any mixing of its elements on one kind of site, as in a solid solution, would usually lower the conductivity, and greatly if their masses differ widely.", "The conductivity is a mean over directions, for the perfect lattice as it is at 0 K, whether or not that survives to this temperature.", "The forces are those of the ferromagnetic state that was calculated, at 0 K. Heat that the spins carry is left out, and so is their scattering of phonons. That scattering would lower the lattice's part, above all where the spins are disordered. In our test at 300 K, MnF₂, MnO and MnTe, and NiO and Fe₂O₃ with a U, came out at 0.7 to 1.4 times their measured conductivities, but Cr₂O₃ at 3.4 times.", "The strongest bonds set the cubic forces' share, which says little of a loosely held atom.", "The carriers' medians are weighted by the heat that each mode carries, and that of the free path needn't be the product of the other two. These medians follow whichever modes still carry the heat, so more scattering can raise them.", "Branches are counted from the lowest at each wavevector.", "The phonons' mesh has 441 wavevectors, and a listed mode's share of the heat is that of all its equivalent wavevectors together. The modes nearest Γ also stand for the longer waves that the mesh misses, so their shares, and those of the lowest frequencies, depend on the mesh.", "Tunnelling between branches is in the conductivity, and is left out of the shares of the heat and of the medians.", "An element's sites are numbered in the order in which the structure lists them.", "The heat capacity and the diffusivity too are the vibrations' alone.", "Wavevectors q are in the reciprocal axes of the conventional cell.", "The vibrations are calculated without spin–orbit coupling, which can shift them with such heavy atoms.", "The remaining notes are on the crystal's structure and ground state.", "The ground state's band edges weren't searched for again with spin–orbit coupling, so its gap with that may be too wide. The ground state's two gaps alone don't show whether spin–orbit coupling has inverted the bands.", "Without spin–orbit coupling, the gap in r²SCAN+rVV10 of a compound of Pb, Bi or Po can be far wider than the real one, as it is in PbTe and Bi₂Te₃.", "With spin–orbit coupling a gap in r²SCAN+rVV10 is usually too narrow, unless the bands are inverted, so it needn't be nearer the real one than the gap without.", "r²SCAN+rVV10 can choose the wrong magnetic order, or give one to a crystal that really has none."], "caution": "Some of these results are doubtful; see the notes after them.", "structure": {"cell": {"a": 4.361, "c": 104.449}, "sites": [["Bi", "6c", 0, 0, 0.2368], ["Bi", "6c", 0, 0, 0.2984], ["Bi", "6c", 0, 0, 0.4692], ["Mn", "3a", 0, 0, 0], ["Te", "6c", 0, 0, 0.0513], ["Te", "6c", 0, 0, 0.1162], ["Te", "6c", 0, 0, 0.181], ["Te", "6c", 0, 0, 0.348], ["Te", "6c", 0, 0, 0.4133]], "relaxed_in": "r²SCAN+rVV10", "starting_structure": "a guess, made by putting other elements into another crystal's structure, and relaxing or resizing it with learned potentials"}, "values": {"conductivity_W_per_m_K": 1.3, "conductivity_by_axis_W_per_m_K": null, "isotopically_pure_conductivity_W_per_m_K": 1.3, "conductivity_in_100_nm_grains_W_per_m_K": 1.0, "frequency_below_which_heat_is_carried_in_100_nm_grains_cm-1": {"50%": 33, "90%": 89}, "percent_of_heat_by_the_lowest_three_branches_in_100_nm_grains": 31, "lattice_thermal_diffusivity_mm2_per_s": 1.1, "isochoric_heat_capacity_MJ_per_m3_K": 1.21, "heat_carriers": {"median_free_path_nm": 19, "median_speed_km_per_s": 1.2, "median_lifetime_ps": 15, "percent_of_heat_capacity_that_carries_half_the_heat": 2.1}, "frequency_below_which_heat_is_carried_cm-1": {"50%": 31, "90%": 83}, "percent_of_heat_by_frequency_cm-1": {"0 to 20": 30, "20 to 40": 38, "40 to 60": 17, "60 to 80": 4, "80 to 100": 4, "100 to 120": 4, "over 120": 3}, "percent_of_heat_by_branch": {"1": 11, "2": 10, "3": 13, "4": 9, "5": 8, "6": 5, "7 to 51": 44}, "modes_that_carry_the_most_heat": [{"branch": 3, "at": "q = (0, 0, 1/3)", "equivalent_wavevectors": 2, "frequency_cm-1": 2, "speed_km_per_s": 2.2, "lifetime_ps": 1900, "percent_of_heat": 3.2}, {"branch": 4, "at": "q = (0, 1/7, 1/3)", "equivalent_wavevectors": 6, "frequency_cm-1": 20, "speed_km_per_s": 1.7, "lifetime_ps": 22, "percent_of_heat": 1.6}, {"branch": 4, "at": "q = (1/7, 0, 0)", "equivalent_wavevectors": 6, "frequency_cm-1": 20, "speed_km_per_s": 1.7, "lifetime_ps": 20, "percent_of_heat": 1.5}, {"branch": 1, "at": "q = (0, 1/7, 4/3)", "equivalent_wavevectors": 6, "frequency_cm-1": 18, "speed_km_per_s": 1.5, "lifetime_ps": 26, "percent_of_heat": 1.2}, {"branch": 3, "at": "q = (0, 0, 2/3)", "equivalent_wavevectors": 2, "frequency_cm-1": 5, "speed_km_per_s": 2.2, "lifetime_ps": 760, "percent_of_heat": 1.2}, {"branch": 6, "at": "q = (0, 0, 4/3)", "equivalent_wavevectors": 2, "frequency_cm-1": 11, "speed_km_per_s": 2.0, "lifetime_ps": 99, "percent_of_heat": 1.1}, {"branch": 10, "at": "q = (1/7, 0, 2/3)", "equivalent_wavevectors": 6, "frequency_cm-1": 34, "speed_km_per_s": 1.8, "lifetime_ps": 15, "percent_of_heat": 1.1}, {"branch": 4, "at": "q = (1/7, 0, 1/3)", "equivalent_wavevectors": 6, "frequency_cm-1": 21, "speed_km_per_s": 1.5, "lifetime_ps": 19, "percent_of_heat": 1.1}], "heat_capacity_weighted_anharmonic_linewidth_percent_of_frequency": 2.6, "cubic_forces_at_classical_thermal_displacements_percent_of_harmonic": 22, "four_phonon_percent_of_heat_carrying_phonons_scattering": 8, "tunnelling_percent_of_conductivity": 17}, "ground_state": {"method": "r²SCAN+rVV10", "program": "dft", "energy_above_hull_meV_per_atom": 4, "magnetic_order": "ferromagnetic", "kind_of_order_is_decided_in_this_method": false}, "notes_on_the_results": {"notes": ["The force constants were fitted to the forces in 82 randomly displaced supercells, without the long-range forces of Born charges, which couldn't be calculated.", "The values by direction aren't settled, since the mesh of phonons is too coarse for them.", "The conductivity would be 8% higher without four-phonon scattering, and 2% lower in the relaxation-time approximation.", "Our own correction for the longest sound waves, which phono3py's mesh samples poorly, has taken 30% off the conductivity.", "The grains' walls are taken to scatter every phonon. The conductivity in grains includes 0.17 W/(m K) of tunnelling, which was calculated again with the walls' scattering added to the modes' widths.", "Tunnelling isn't calculated again for the mean values without four-phonon scattering and with one isotope of each element, but is held at 0.22 W/(m K).", "By the fitted force constants, the lowest optical mode at Γ is 13 cm⁻¹, moving the atoms mostly perpendicular to c, with 52% of its kinetic energy on Bi (29% on Bi2 and 13% on Bi3) and 44% on Te (14% on Te1 and 14% on Te4); and the lowest mode of the waves that double the cell, at q = (0, 0, 3/2), is 7 cm⁻¹, moving the atoms mostly perpendicular to c, with 51% of its kinetic energy on Bi (17% on Bi1 and 17% on Bi3) and 47% on Te. Under 40 cm⁻¹ the fit can be off by tens of cm⁻¹, and can hide a weak instability. A mode can be low because its atoms are heavy, so these shares needn't show which atom is held most loosely.", "A separate calculation of its harmonic spectrum, by frozen waves, found no imaginary mode at its own wavevectors.", "The remaining notes are on the crystal's structure and ground state.", "The magnetic order is undecided, since the lowest states are too close to rank with confidence."]}, "run_times": {"this_property": ["Drawing of randomly displaced supercells: 2 s on 4 vCPUs (AMD EPYC).", "r²SCAN+rVV10 single point, 86 runs (spin-polarised): from 46 s (51 atoms, 8 k-points) to 3.2 min (85 atoms, 12 k-points) on 16 vCPUs, summing to 2.0 h.", "PBEsol+U single point, 4 runs (17 atoms, spin-polarised): from 10 s (25 k-points, light settings) to 23 s (49 k-points) on 4 vCPUs (AMD EPYC), summing to 65 s.", "PBEsol+U single point (17 atoms, 200 k-points, spin-polarised): 29 s on 16 vCPUs (AMD EPYC).", "PBEsol+U search for the lowest filling of the orbitals, 2 runs (17 atoms, 16 k-points, spin-polarised, light settings): 39 to 61 s each on 4 vCPUs (AMD EPYC).", "PBEsol+U relaxation, 2 runs (17 atoms, spin-polarised): 21 s (100 k-points, 4 steps) and 23 s (49 k-points, 8 steps) on 16 vCPUs (AMD EPYC).", "PBEsol+U single point with band energies, 3 runs (17 atoms, 100 k-points, spin-polarised): from 13 s (bands at 3 k-points) to 23 s (bands at 35 k-points) on 16 vCPUs (AMD EPYC), summing to 51 s.", "phono3py and FourPhonon, phonon Boltzmann transport with three-phonon scattering and randomly sampled four-phonon processes, after a fit of force constants to given forces (17 atoms, 441 three-phonon q-points): 6.0 min on 16 vCPUs (AMD EPYC).", "Together these used 34 vCPU-hours."]}}